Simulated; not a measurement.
{"material": "amorphous Si₆₆B₃₄ oxynitride with 39% N", "nominal_atomic_percent": {"B": 13.43, "N": 23.59, "O": 36.9, "Si": 26.07}, "how_its_cells_were_made": "The learned potential PET-MAD-S 1.6 cooled 6 melts of about 99 atoms (starting temperature 3900 to 4400 K) at 110 to 120 K/ps, with its pressure corrected to DFT's, to 45% of their starting temperature, and then to 300 K in a few ps. VASP, in r²SCAN+rVV10 without spin, then relaxed each glass's atoms and volume at 0 K. Springs kept the hot anions from pairing. So fast a quench leaves more disorder than a real glass has, and the composition may really crystallise or unmix.", "caution": "Some of these results are doubtful; see the notes after them.", "cell": "Number 2 of 6. One cell's values scatter about the glass's.", "atoms_in_the_cell": {"B": 13, "N": 23, "O": 37, "Si": 26}, "structure": {"method": "A learned potential's quench, last relaxed in r²SCAN+rVV10 by our DFT code.", "cubic_cell_side_angstrom": 10.642, "positions_angstrom": {"B": [[2.36, 4.76, 6.33], [8.59, 1.96, 6.58], [6.47, 2.8, 3.05], [0.39, 8.1, 9.69], [6.47, 2.51, 5.72], [9.8, 4.72, 8.51], [9.68, 0.44, 6.97], [8.31, 8.72, 3.97], [0.31, 9.99, 2.79], [9.15, 0.3, 4.49], [8.78, 9.04, 10.11], [0.01, 1.55, 2.79], [5.47, 8.69, 7.04]], "N": [[10.04, 0.34, 3.34], [5.81, 6.97, 1.5], [2.22, 10.27, 10.04], [10.0, 5.09, 3.5], [7.13, 5.42, 2.95], [10.13, 9.26, 9.87], [8.75, 7.6, 3.56], [3.68, 5.34, 6.1], [7.54, 8.77, 10.31], [10.41, 3.39, 8.52], [8.84, 5.94, 0.85], [7.99, 9.95, 4.5], [1.52, 3.92, 3.42], [5.29, 2.87, 6.74], [7.79, 3.1, 6.24], [9.35, 1.06, 5.69], [2.58, 9.83, 7.13], [6.66, 2.52, 1.79], [8.93, 1.28, 7.88], [3.61, 5.59, 0.14], [6.42, 4.69, 0.1], [0.75, 4.75, 0.9], [5.27, 9.53, 5.88]], "O": [[4.68, 7.56, 7.03], [0.79, 8.04, 5.91], [4.04, 5.98, 2.85], [4.8, 9.33, 10.22], [8.38, 2.77, 10.24], [2.97, 3.23, 1.29], [0.6, 7.31, 0.12], [1.07, 8.01, 8.5], [3.14, 8.08, 5.06], [5.6, 0.07, 3.52], [1.53, 1.45, 8.17], [4.07, 1.15, 8.47], [10.41, 5.71, 9.19], [6.61, 1.11, 5.8], [8.63, 5.03, 7.91], [9.95, 2.64, 2.36], [6.19, 2.97, 4.31], [3.69, 10.59, 1.73], [6.22, 9.02, 8.08], [1.06, 9.18, 3.58], [3.2, 8.11, 1.21], [2.29, 3.61, 9.56], [4.71, 4.34, 8.62], [1.51, 6.63, 3.71], [5.97, 2.27, 9.67], [2.28, 3.64, 7.08], [10.48, 10.03, 7.23], [1.18, 5.25, 5.84], [1.38, 1.51, 2.61], [3.18, 10.55, 4.46], [10.48, 1.24, 10.26], [3.79, 2.06, 3.37], [8.41, 5.72, 5.41], [6.31, 5.34, 6.73], [5.58, 6.88, 9.44], [5.52, 6.95, 4.6], [0.6, 9.99, 1.47]], "Si": [[4.27, 6.88, 5.62], [1.41, 3.07, 8.34], [5.08, 2.4, 8.36], [1.04, 8.97, 7.2], [7.24, 5.82, 1.19], [0.08, 4.08, 2.34], [1.5, 7.99, 4.48], [9.48, 2.12, 9.26], [3.47, 9.56, 0.48], [4.07, 6.73, 1.35], [6.39, 10.46, 4.93], [3.58, 9.68, 5.73], [4.08, 0.48, 3.2], [2.66, 0.34, 8.49], [0.53, 10.46, 10.57], [4.96, 4.51, 6.94], [10.33, 5.93, 0.18], [2.36, 4.39, 0.33], [6.88, 3.03, 0.21], [5.11, 5.39, 9.92], [0.89, 5.22, 4.24], [2.48, 2.73, 2.73], [7.85, 4.75, 6.54], [5.68, 6.3, 3.1], [8.56, 5.94, 3.79], [6.06, 8.45, 9.63]]}}, "density": {"method": "The volume that VASP's r²SCAN+rVV10 gave after the learned potential's quench.", "known_error": "It was 4% from the measured density (root mean square) in 45 oxide glasses and dense films.", "g_per_cm3": 2.46}, "thermal_conductivity": {"method": "Calculated by the harmonic theory of Allen and Feldman, in r²SCAN+rVV10 without spin, by our plane-wave PAW DFT code. That relaxed the cell's atoms again at its volume, to 0.003 eV/Å, and found its force constants by perturbation theory, at 500 eV and Γ. They were interpolated to 4×4×4 wavevectors, with the long-ranged forces of the Born charges. A mode's diffusivity sums its couplings to the others by the heat flux, and we gave that sum's delta function a Gaussian's standard deviation of 1.8 meV, which is four spacings of the lower half of the modes. The modes have Bose–Einstein statistics, and the structure is frozen at every temperature. Anharmonicity, the long free paths of sound waves, any electrons' heat and a film's interfaces are left out.", "known_error": "It usually reads low, and it failed its check on films. For about 55 bulk oxide glasses at room temperature, it gave a median 0.8 of the measured value, and 0.65 to 1.1 for eight in ten. About a quarter of those were measured as diffusivities, which we multiplied by our own heat capacities. For 19 oxide and nitride films the median was 0.8 too, but that range was 0.5 to 1.6, and it predicted the changes between one laboratory's films no better than assuming none. In–Zn and In–Ga–Zn oxides read 0.45 to 0.75, and no oxide of Hf or Zr could be checked. Other temperatures are nearly unchecked, and the cold values can be much lower still, as Si₃N₄'s was at 100 K.", "at_300_k_w_per_m_k": 1.04, "along_x_y_and_z_at_300_k_w_per_m_k": [0.991, 1.01, 1.12], "by_temperature_w_per_m_k": {"100 K": 0.442, "150 K": 0.662, "200 K": 0.826, "250 K": 0.949, "300 K": 1.04, "400 K": 1.17, "500 K": 1.26, "600 K": 1.31}}, "dielectric_response": {"method": "Perturbation theory in r²SCAN+rVV10 by our DFT code, on a shifted 2×2×2 mesh, with the ions' part from the harmonic modes at Γ. One soft mode can dominate that part in a cell.", "known_error": "These weren't themselves checked against measurements. In 356 oxide cells both constants were a median 2% above those of a method in VASP, whose static constant erred by about 25% against measured oxides. That one was 1.6 to 1.8 times too high for five of nine films with much La or Zr, and only 0.4 to 0.6 of the four highest measured constants, those of Nb₂O₅, SrTa₂O₆, LaLuO₃ and a bismuth borate.", "electronic_dielectric_constant": 2.84, "static_dielectric_constant": 5.43, "mean_born_charges_e": {"B": 2.13, "N": -2.07, "O": -1.79, "Si": 3.32}}, "notes_on_the_results": {"caution": ["In this cell, as last relaxed in r²SCAN+rVV10 by our DFT code, boron has only two neighbours within 2 Å at 3 of 13 sites. The learned potential's fast quench often leaves such atoms, which a real glass needn't have. In r²SCAN+rVV10, cells with them typically have a harmonic mode at 1,800 to 2,100 cm⁻¹, which cells without them lack."]}, "run_times": ["r²SCAN+rVV10 relaxation, perturbation theory with a field and Allen–Feldman sums in our DFT code (99 atoms): 383 s on 16 vCPUs (AMD EPYC)."]}